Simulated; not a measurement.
{"formula": "Rb3Al2P3", "space_group": "P2_1/m", "property": "relaxed structure and formation energy", "method": {"name": "r²SCAN+rVV10", "program": "dft"}, "notes": ["A learned potential took the relaxation's first steps, and DFT finished it. No distortion of lower symmetry was looked for, except any that an order of spins or orbitals brings, so the crystal may be unstable against one.", "The hull is built from a list of measured and predicted phases of these elements, in the same method. Most of those were relaxed by a learned potential and then loosely by DFT, which in a few left the potential's cell as it was.", "A label such as Rb1 counts that element's sites, in the structure's order.", "The formation energy is relative to bcc Rb, fcc Al and black P (measured enthalpies usually start from red P or else from white P, which lies higher).", "Our list of phases has no other structure of this formula, so none was compared.", "The gap in r²SCAN+rVV10 is typically 20 to 30% too narrow, by our tests."], "structure": {"cell": {"a": 7.591, "b": 5.818, "c": 10.368, "beta": 109.83}, "sites": [["Rb", "2e", 0.0261, 0.25, 0.1467], ["Rb", "2e", 0.3554, 0.25, 0.9397], ["Rb", "2e", 0.9624, 0.25, 0.5912], ["Al", "4f", 0.4861, 0.4999, 0.3473], ["P", "2e", 0.3247, 0.25, 0.4652], ["P", "2e", 0.6682, 0.25, 0.2666], ["P", "2e", 0.7211, 0.25, 0.814]], "relaxed_in": "r²SCAN+rVV10", "before_relaxation": {"source": "a guess, made by putting other elements into another crystal's structure, and relaxing or resizing it with learned potentials", "space_group": "P2_1/m", "cell": {"a": 7.642, "b": 5.897, "c": 10.48, "beta": 109.93}, "sites": [["Rb", "2e", 0.0235, 0.25, 0.1481], ["Rb", "2e", 0.3573, 0.25, 0.9278], ["Rb", "2e", 0.9521, 0.25, 0.5808], ["Al", "4f", 0.4787, 0.5002, 0.3473], ["P", "2e", 0.328, 0.25, 0.4694], ["P", "2e", 0.6521, 0.25, 0.2612], ["P", "2e", 0.731, 0.25, 0.8094]]}}, "values": {"formation_energy_eV_per_atom": -0.727, "energy_above_hull_meV_per_atom": 0, "cohesive_energy_eV_per_atom": 3.3, "band_gap_eV": 1.94, "gap_is_direct": false, "least_direct_gap_eV": 1.95, "density_g_per_cm3": 3.11, "volume_Å3_per_atom": 26.92, "magnetic_order": "none", "dimensions_of_bonding": 3, "is_polar": false, "nearest_neighbours_Å": {"Al–P": 2.35, "Rb–P": 3.31}, "neighbours": {"Rb1": "5 P at 3.31 to 3.44 Å [distorted RbP₅ trigonal bipyramid]", "Rb2": "6 P (4 at 3.42 to 3.58 and 2 at 4.04 Å), 6 Rb at 3.60 to 3.99 Å and 2 Al at 3.85 Å [1 more P at 4.54 Å]", "Rb3": "7 P at 3.35 to 3.96 Å, 5 Rb (2 at 3.62, 1 at 3.83 and 2 at 3.96 Å) and 4 Al (2 at 3.92 and 2 at 3.95 Å) [1 more P at 4.57 Å]", "Al": "4 P at 2.35 to 2.47 Å and 2 Al at 2.91 Å [AlP₄ tetrahedron, angles 102 to 117°]", "P1": "4 Al (2 at 2.46 and 2 at 2.47 Å) and 4 Rb (1 at 3.31, 1 at 3.42 and 2 at 3.56 Å)", "P2": "2 Al at 2.35 Å (77° apart) and 7 Rb at 3.35 to 3.96 Å", "P3": "2 Al at 2.37 Å (76° apart) and 7 Rb (5 at 3.40 to 3.44 and 2 at 4.04 Å)"}, "shortest_distances_of_other_pairs_Å": {"Rb–Al": 3.7}, "lowest_mixture_of_other_formulas": [{"formula": "Rb3AlP2", "space_group": "P2_1/c", "share_of_atoms": 0.75, "formation_energy_eV_per_atom": -0.6, "structure_is_by_analogy": true}, {"formula": "AlP", "space_group": "F-43m", "share_of_atoms": 0.25, "formation_energy_eV_per_atom": -0.729, "structure_is_from": "the Materials Project"}], "energy_above_that_mixture_meV_per_atom": -95}, "notes_on_the_results": {"notes": ["Through its 4 P, Al shares edges with 3 Al, and corners with 2 Al (Al–P–Al 119°). That count leaves out Rb.", "No moments survive from a start with parallel spins.", "The band gap is indirect, from Γ to the zone-boundary point k = (0.5, 0, 0). The least direct gap lies at the zone-boundary point k = (0.5, 0, 0). Here k is in the reciprocal axes of the conventional cell."], "on_the_method": {"known_error": "On compounds with a large volume per atom in our tests, it missed measured formation enthalpies by 0.06 eV per atom and volumes by 1.7% on average. Its competing phases and elements may have used any of our builds. Put on one zero, their energies agreed within 0.13 meV per atom in nine of ten, but about one magnetic run in fifty ended in another state."}}, "run_times": {"relaxation_and_ground_state": ["The learned potential PET-MAD, first guess at the structure, which DFT may not use (16 atoms): 12 s on 4 vCPUs (AMD EPYC).", "r²SCAN+rVV10 single point, 2 runs (16 atoms): 9 s (24 k-points, spin-polarised) and 11 s (96 k-points) on 16 vCPUs (Intel Xeon).", "r²SCAN+rVV10 relaxation (16 atoms, 24 k-points, 5 steps): 11 s on 16 vCPUs (AMD EPYC).", "r²SCAN+rVV10 single point with band energies, 2 runs (16 atoms, 24 k-points): 7 s (bands at 21 k-points) and 9 s (bands at 64 k-points) on 16 vCPUs (Intel Xeon).", "Together these used 13 vCPU-minutes."]}}